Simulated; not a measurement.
{"formula": "LiGaS2", "space_group": "Pna2_1", "property": "the gap in a hybrid that is tuned to an exact condition in this crystal", "method": {"name": "an optimally tuned hybrid, starting from the crystal as relaxed in r²SCAN", "program": "Our DFT code; Quantum ESPRESSO 7.5 and the patched development version 8.0dev_s227 for the tuning; Wannier90 4.0.3", "run_in": "an optimally tuned hybrid with spin–orbit coupling", "in_general": "It is a PBE-based variant of Wing et al.'s hybrid (arXiv:2012.03278). Exact exchange has a share 1/ε∞ at long range. At short range it is tuned until removing an electron from a valence Wannier function costs its level's depth. Elements beyond Ni bring spin–orbit coupling. On 16 simple solids' measured cells, ours missed measured gaps by 0.13 eV on average, 0.4 at worst, allowing for omitted zero-point motion. Quantum ESPRESSO gives the energies, Wannier90 the function, pydefect the images' term and our DFT code the bands. Our own scripts find the share and the function's level and spread, and take spin–orbit coupling and off-mesh edges from a simpler hybrid.", "caveats": ["With r²SCAN's permittivity in place of a hybrid's, this version's gaps lay 0.1 eV under the published method's on average in 16 solids, and 0.3 eV under at most."]}, "notes": ["The crystal as relaxed in r²SCAN was calculated, with no atom moved, in a hybrid based on PBE whose share of exact exchange changes smoothly with the distance between electrons, from one value to another, and is half-way at 1.3 Å. That distance, set by a range parameter of 0.2 per bohr, is held fixed. Quantum ESPRESSO and Wannier90 tuned the share, and our DFT code gave the bands.", "The share at short range was tuned on a Wannier function of the topmost isolated valence bands (6 per formula unit), the one whose mean level was highest in a first trial. Its centre is at S, and its spread is 1.90 Å²."], "values": {"band_gap_by_the_optimally_tuned_hybrid_in_eV": 5.07, "excess_of_the_least_direct_gap_over_the_band_gap_by_the_optimally_tuned_hybrid_in_eV": 0, "tuned_share_of_exact_exchange_at_short_range_in_%": 33.5, "spread_of_the_Wannier_function_that_it's_tuned_on_in_Å²": 1.9}, "structure": {"cell": {"a": 6.532, "b": 7.87, "c": 6.244}, "sites": [["Li", "4a", 0.0854, 0.1224, 0], ["Ga", "4a", 0.0734, 0.626, 0.0037], ["S", "4a", 0.0663, 0.6163, 0.3699], ["S", "4a", 0.0944, 0.1363, 0.3892]], "relaxed_in": "r²SCAN", "starting_structure": "a measured one from the Crystallography Open Database"}, "notes_on_the_results": {"notes": ["At long range the share is 22.0%, the inverse of the electronic permittivity, which by perturbation theory in r²SCAN is 4.54, the mean of the principal values 4.43, 4.60 and 4.60.", "In exact theory, taking an electron out of the highest filled level costs just that level's depth. A solid's bands are too spread out to show whether a hybrid obeys this, so it is asked of the function. In a cell of 64 atoms, with 0.42 eV added for the hole's periodic images, taking the electron out cost 0.10 eV more than the depth at a share of 29%, and 0.01 eV more than the depth at a share of 33%. A straight line through those gives the tuned share, 33.5%. An error of a tenth in the images' term would move that by 1.9 points.", "Band gap in the tuned hybrid, with spin–orbit coupling: 5.07 eV, direct, at Γ. Without the coupling the band gap is 5.09 eV."]}, "run_times": {"this_calculation": ["Our DFT code, r²SCAN DFPT permittivity and Born charges with their ground state (16 atoms, 36 k-points, further k-points of its own for the field's response): 17 s on 16 vCPUs (AMD EPYC).", "pydefect, image-charge correction: 2 s on 4 vCPUs (AMD EPYC).", "Our DFT code, PBE-based global hybrid single point with band energies (16 atoms, 3×3×3 k-mesh, bands at 7 k-points): 68 s on 16 vCPUs (AMD EPYC).", "Our DFT code, range-separated hybrid single point (16 atoms, 3×3×3 k-mesh): 39 s on 16 vCPUs (AMD EPYC).", "Our DFT code, r²SCAN+SOC single point with band energies (16 atoms, 24 k-points, with a search for the band edges over many further k-points): 16 s on 16 vCPUs (AMD EPYC).", "Our DFT code, PBE-based global hybrid+SOC single point (16 atoms, 3×3×3 k-mesh): 9.3 min on 16 vCPUs (Intel Xeon)."]}}